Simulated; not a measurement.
{"material": "amorphous Hf₅₄Ta₄₆ oxide", "family": "amorphous high-κ oxides", "design": {"base": "Ta", "second": "Hf", "second_percent": 54, "third": null, "third_percent": 0, "fourth": null, "fourth_percent": 0, "nitrogen": 0}, "nominal_atomic_percent": {"Hf": 16.72, "O": 69.04, "Ta": 14.24}, "method": "One cell of this glass, which learned potentials quenched from the melt and DFT then relaxed. One cell's values scatter about the glass's. Springs kept the hot anions from pairing. So fast a quench leaves more disorder than a real glass has, and the composition may really crystallise or unmix. VASP then calculated the cells in r²SCAN+rVV10 at one k-point, without spin. A cell counts as relaxed if no force is over 0.15 eV/Å. A learned potential proposes how the ions follow a strain or a field, and directions in which it slides are pinned. That can leave one cell's modulus a fifth too high. The moduli are Voigt's averages, an upper bound. Neighbours are counted within 1.32 times the cation's usual distance to its three nearest anions, and their means are over the cations. The mean bond length averages each kind of bond's median. The formation energy is from the elements' crystals and molecules, whose runs had their own cutoff and k-meshes, with no correction. The electrons' responses are plain r²SCAN's. The spectrum is of independent electrons on a finer mesh, with the empty bands raised by HSE06's shift. Tauc's line is fitted where α is 30,000 to 200,000 per cm, and no gap is given where it ends well below the cells' lowest transitions. The index is at 633 nm, from ε∞ in a finite field, with that spectrum's dispersion.", "check_against_measurements": {"summary": "Against measurements on dense films and bulk glasses of oxides and oxynitrides, this method's mean error, and its root-mean-square error in a change, were: density 1% low and 5% (45 cases); Young's modulus 18% low and 21% (29 cases); index 1% high and 3% (34 cases); dielectric constant κ 3% low and 37% (76 cases); Tauc gap 13% low and 23% (31 cases, and 1 with no value). Over amorphous materials of all sorts, they were 1% high and 2% for 50 bond lengths, and 1% high and 13% for 53 coordination numbers. No formation energy or thermal conductivity was compared.", "properties": {"density": {"bar": "met", "least_change_taken_as_resolved": "12%"}, "Young's modulus": {"bar": "missed, with an error in a change of 21% (23% among films), against a bar of 11% and 64% for predicting no change", "least_change_taken_as_resolved": "26%"}, "refractive index": {"bar": "missed, with an error in a change of 4.1% among films, against a bar of 3.5% and 19% for predicting no change", "least_change_taken_as_resolved": "7%"}, "dielectric constant κ": {"bar": "missed, with an error in a change of 37% (45% among films), against a bar of 15% and 90% for predicting no change", "least_change_taken_as_resolved": "57%"}, "Tauc gap": {"bar": "missed, with an error in a change of 23%, against a bar of 9% and 39% for predicting no change", "least_change_taken_as_resolved": "26%"}, "mean bond length": {"bar": "missed, with an error in a change of 2.7% among films, against a bar of 2% and 22% for predicting no change", "least_change_taken_as_resolved": "4%"}, "mean coordination number": {"bar": "missed, with an error in a change of 13% (15% among films), against a bar of 10% and 69% for predicting no change", "least_change_taken_as_resolved": "17%"}}}, "atoms_in_the_cell": {"Hf": 16, "O": 67, "Ta": 14}, "density_g_per_cm3": 9.175, "youngs_modulus_gpa": 168.005, "mean_coordination": 6.3, "mean_bond_length_angstrom": 2.067, "formation_energy_ev_per_atom": -3.395, "static_dielectric_constant": 21.607, "refractive_index": 2.187, "tauc_gap_ev": 4.553, "bulk_modulus_gpa": 137.916, "shear_modulus_gpa": 64.768, "electronic_dielectric_constant": 4.606, "hse06_gap_between_levels_at_gamma_ev": 4.448, "failures": [], "structure_from_the_learned_potential": {"cubic_cell_side_angstrom": 10.575, "positions_angstrom": {"Hf": [[9.466, 0.874, 2.536], [7.764, 9.45, 4.562], [4.914, 10.084, 6.515], [3.638, 5.688, 3.15], [6.581, 6.492, 1.97], [5.026, 1.664, 3.877], [9.496, 0.925, 6.405], [7.121, 3.382, 6.146], [3.924, 4.315, 6.392], [9.972, 7.662, 6.956], [1.347, 3.582, 0.438], [2.532, 7.59, 6.219], [6.688, 3.149, 0.912], [1.714, 10.287, 4.585], [9.498, 3.949, 8.919], [6.476, 9.962, 1.045]], "O": [[6.966, 7.652, 3.691], [3.559, 7.574, 2.385], [6.638, 7.781, 8.814], [4.308, 6.543, 5.607], [9.262, 0.469, 8.4], [2.981, 1.644, 9.56], [2.242, 4.469, 2.256], [3.478, 0.818, 7.127], [2.534, 4.897, 10.181], [10.234, 0.292, 0.801], [5.264, 2.783, 5.64], [5.682, 5.636, 3.729], [2.422, 2.091, 1.585], [4.608, 2.97, 0.422], [9.408, 8.491, 3.81], [0.916, 0.654, 6.309], [10.374, 5.433, 7.775], [3.023, 1.386, 4.109], [5.832, 2.947, 2.73], [7.754, 6.662, 6.609], [0.64, 1.174, 3.572], [8.166, 2.614, 9.809], [7.999, 10.068, 10.204], [2.537, 10.154, 0.957], [8.947, 9.428, 6.304], [2.272, 5.514, 6.656], [5.914, 5.075, 6.594], [1.321, 9.053, 3.002], [2.058, 3.127, 6.824], [8.518, 5.892, 9.443], [4.952, 0.432, 2.112], [0.629, 2.779, 9.299], [6.02, 0.236, 4.866], [10.004, 3.012, 6.925], [6.178, 8.563, 5.857], [4.305, 3.723, 8.28], [8.779, 0.76, 4.552], [4.854, 5.52, 1.331], [0.093, 3.109, 2.115], [2.097, 6.654, 4.259], [4.044, 8.55, 7.689], [0.813, 8.563, 5.402], [8.236, 3.812, 4.579], [0.798, 6.927, 1.757], [5.949, 8.045, 0.802], [8.528, 7.291, 1.145], [10.427, 6.239, 5.475], [7.739, 4.784, 1.812], [8.304, 2.37, 2.071], [0.44, 3.766, 4.481], [3.224, 7.706, 10.333], [9.719, 5.807, 3.14], [4.709, 9.96, 10.222], [1.215, 7.758, 7.675], [7.785, 10.172, 2.527], [6.285, 1.247, 0.047], [7.827, 4.252, 7.775], [1.082, 10.563, 8.849], [3.353, 9.352, 5.302], [9.484, 8.141, 9.0], [0.579, 8.433, 0.024], [10.372, 4.934, 0.089], [7.637, 1.707, 7.071], [3.235, 3.947, 4.415], [6.398, 4.652, 10.005], [6.076, 0.015, 8.082], [4.849, 6.196, 8.884]], "Ta": [[10.177, 9.92, 9.769], [3.762, 0.951, 0.561], [6.217, 6.745, 5.331], [6.874, 5.927, 8.423], [2.218, 8.296, 1.317], [4.79, 8.195, 9.405], [1.843, 2.875, 3.391], [1.98, 1.497, 7.924], [7.428, 0.939, 9.0], [0.609, 4.529, 6.31], [0.305, 7.328, 3.71], [9.858, 6.868, 0.032], [9.16, 4.095, 2.972], [4.356, 4.58, 9.968]]}}, "structure_relaxed_by_dft": {"cubic_cell_side_angstrom": 10.535, "positions_angstrom": {"Hf": [[9.45, 0.881, 2.536], [7.738, 9.425, 4.543], [4.9, 10.064, 6.495], [3.578, 5.651, 3.082], [6.553, 6.477, 1.958], [4.992, 1.676, 3.863], [9.454, 0.937, 6.383], [7.121, 3.383, 6.104], [3.916, 4.313, 6.367], [9.925, 7.628, 6.942], [1.395, 3.389, 0.387], [2.535, 7.56, 6.22], [6.666, 3.15, 0.9], [1.707, 10.24, 4.599], [9.446, 3.952, 8.903], [6.468, 9.919, 1.053]], "O": [[6.968, 7.625, 3.664], [3.595, 7.561, 2.371], [6.63, 7.757, 8.741], [4.3, 6.504, 5.651], [9.231, 0.449, 8.368], [2.773, 1.818, 9.682], [2.194, 4.429, 2.209], [3.502, 0.828, 7.25], [2.471, 4.808, 10.111], [10.217, 0.269, 0.821], [5.254, 2.789, 5.619], [5.618, 5.645, 3.687], [2.508, 2.052, 1.684], [4.606, 2.959, 0.387], [9.411, 8.541, 3.757], [0.91, 0.647, 6.334], [10.336, 5.417, 7.746], [3.007, 1.38, 4.191], [5.79, 2.957, 2.702], [7.755, 6.634, 6.551], [0.634, 1.166, 3.619], [8.107, 2.609, 9.774], [7.99, 10.033, 10.196], [2.543, 10.136, 0.921], [8.907, 9.394, 6.277], [2.248, 5.492, 6.619], [5.914, 5.058, 6.571], [1.368, 9.029, 2.995], [2.021, 3.111, 6.773], [8.499, 5.861, 9.427], [4.927, 0.416, 2.129], [0.531, 2.727, 9.195], [6.001, 0.264, 4.858], [9.916, 3.008, 6.837], [6.15, 8.542, 5.82], [4.271, 3.711, 8.242], [8.729, 0.786, 4.539], [4.82, 5.488, 1.281], [0.102, 2.984, 2.072], [2.104, 6.633, 4.231], [4.024, 8.518, 7.642], [0.811, 8.526, 5.397], [8.192, 3.818, 4.507], [0.826, 6.899, 1.754], [5.923, 8.015, 0.757], [8.505, 7.27, 1.149], [10.371, 6.226, 5.44], [7.704, 4.779, 1.79], [8.27, 2.369, 2.045], [0.4, 3.791, 4.407], [3.228, 7.665, 10.281], [9.677, 5.814, 3.104], [4.671, 9.95, 10.161], [1.212, 7.716, 7.67], [7.751, 10.153, 2.522], [6.234, 1.221, 0.056], [7.807, 4.245, 7.737], [1.107, 10.508, 8.841], [3.351, 9.332, 5.302], [9.454, 8.097, 8.972], [0.603, 8.379, 0.018], [10.35, 4.849, 0.122], [7.588, 1.702, 7.059], [3.227, 3.941, 4.383], [6.376, 4.646, 9.944], [6.073, 10.478, 8.079], [4.826, 6.184, 8.829]], "Ta": [[10.144, 9.852, 9.742], [3.808, 0.96, 0.552], [6.193, 6.723, 5.306], [6.846, 5.889, 8.396], [2.238, 8.288, 1.308], [4.791, 8.173, 9.352], [1.84, 2.846, 3.395], [1.943, 1.512, 7.932], [7.409, 0.928, 8.964], [0.586, 4.518, 6.262], [0.307, 7.312, 3.692], [9.851, 6.8, 0.06], [9.163, 4.077, 2.922], [4.306, 4.596, 9.932]]}}, "run_times": ["melt and quench on the learned potential PET-MAD-S 1.6, 5 runs (97 to 100 atoms): 3,500 to 10,073 s each on 4 vCPUs (AMD EPYC, Intel Xeon).", "r²SCAN+rVV10 relaxation in VASP, 6 runs (97 to 100 atoms): 638 to 3,005 s each on 16 vCPUs (AMD EPYC, Intel Xeon).", "r²SCAN response to a field in VASP, 4 runs (97 to 100 atoms): 885 to 4,240 s each on 16 vCPUs (AMD EPYC, Intel Xeon).", "r²SCAN+rVV10 force constants in VASP, 4 runs (97 to 100 atoms): 803 to 1,033 s each on 16 vCPUs (AMD EPYC).", "r²SCAN+rVV10 elastic constants in VASP, 6 runs (97 to 100 atoms): 777 to 1,349 s each on 16 vCPUs (AMD EPYC, Intel Xeon).", "HSE06 levels in VASP, 4 runs (97 to 100 atoms): 179 to 329 s each on 16 vCPUs (AMD EPYC, Intel Xeon).", "r²SCAN optical spectrum in VASP, 4 runs (97 to 100 atoms): 544 to 619 s each on 16 vCPUs (Intel Xeon).", "melt and quench on the learned potential PET-MAD-S 1.6 (with VASP's single points, to correct its pressure) (97 atoms): 5,157 s on 4 vCPUs (AMD EPYC)."]}